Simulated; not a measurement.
{"step": "SiCl3OC(CH3)(CHC(CH3)(O))* → SiCl2OC(CH3)(CHC(CH3)(O))* + Cl*", "face": "NiSi(010)", "about": "Part of a network of reactions for the thermal atomic layer deposition of NiSi on itself. The slab was cut from the crystal at rev-vdW-DF2's lattice (a = 5.156, b = 3.364, c = 5.600 Å), and is 6.7 Å thick, with its lowest 40% of atoms held and Ni and Si outermost. In rev-vdW-DF2 its surface energy is 16% above that of the lowest face that was tried, (111), at chemical potentials midway between those of the film's equilibria with its two neighbouring solids. In rev-vdW-DF2's tests of this slab with Cl, CO and an adatom, a finer k-mesh than the energies' moved an energy of adsorption by up to 0.01 eV (0.9%), a wider cell (where the site was the same) by 0.05 eV (3.9%), and more held layers by 0.03 eV (2.3%), where the percentages are of those energies' mean size. Large adsorbates in the wide cell also shift the top atoms sideways, by up to 0.5 Å, which those tests don't cover. ", "method": "Plane-wave PAW DFT in our DFT code. rev-vdW-DF2 made the structures and vibrations, from starts that learned potentials proposed, and r²SCAN+rVV10, optB88-vdW and RPBE are single points on those structures. optB88-vdW is close kin to rev-vdW-DF2, so their agreement shows little, and RPBE has no dispersion, so it binds large fragments too weakly. A star marks what is adsorbed. Each fragment is alone in its cell on a clean face, where a film that grows is crowded and rough. Energies are electronic, with no zero-point energy unless they say so. The slab is Ni60Si60, with its lowest 48 atoms held, in a cell of 1.73 nm² by 25 Å, with a dipole correction. Its k-mesh is 2×2 shifted for structures and 3×3 shifted for energies, which are extrapolated from a Gaussian smearing of 0.2 eV. Each energy had a search for lower electronic states. rev-vdW-DF2's also tested for a magnet, and the other methods have spin only where it found one. Wavenumbers are with the slab held still, so by the reduced mass the stretch of a bond to one of its atoms is too low, by up to about half where that atom is much the lighter. Reactants and products are each at their lowest found, and apart, from runs that aren't among those timed here. For a metal complex that any cycle doses, a whole silane, H2, O2, O3 and N2O, that is only among the forms in which it lands from the gas. Free molecules and solids were relaxed in rev-vdW-DF2 too, in cells and meshes of their own, and each method has one cutoff for them and the slab. Atoms count as bonded within 1.22 times the sum of their covalent radii plus 0.1 Å, and hollows of different stacking aren't told apart.", "search": "The learned potential PET-MAD began 54 scans and 120 guesses with the bonds half made, and refined the lowest, which it also tried at 72 other places. Another learned potential climbed from 32 copies of the lowest tops. DFT tried 2 of the lowest paths, and a lower one may exist. Moves between sites and conformers are taken to be faster than the step. One calculator jumped between all these structures, which is the likely cause of any warning on its trajectory's energy. This is a second and harder search, whose top is given in place of the first one's.", "known_errors": ["Against 15 barriers of small molecules on Ru, Rh, Ir and NiAl, derived from measurements (three are those of functionals that match molecular beams, one of them RPBE), the mean absolute error was 0.41 eV (46% of the mean size) in rev-vdW-DF2, 0.50 (55%) in r²SCAN+rVV10, 0.35 (39%) in optB88-vdW and 0.16 (18%) in RPBE. On average rev-vdW-DF2 put the 7 from the gas 0.56 eV (77%) too low, the 5 splittings on the surface 0.29 eV (31%) too low and the 3 recombinations 0.28 eV (22%) too high. In rev-vdW-DF2, 29 differences between them of over 0.2 eV (0.87 on average) were 58% off, and 86% had the right sign. So rev-vdW-DF2 missed our pass mark (0.2 eV and 25%, with differences under 50% off and 85% right in sign). RPBE met it. Trends between faces are barely tested. No measured case had a halogen, a precursor or a large ligand, or was on Mo or a silicide.", "A random 162 steps were searched again on PET-MAD alone, about three times as hard and from another seed. In rev-vdW-DF2 its top was over 0.1 eV lower (about 14% of a typical barrier) in 24, and that much higher in 11. Only 10 of the lower ones were converged saddles that lead to the products, and those were at most 0.5 eV lower.", "As a test of the program alone, VASP made r²SCAN+rVV10 single points on the same structures for 1099 steps of smaller fragments without spin. Its barriers differed from our DFT code's by a mean 0.004 eV (0.6% of their mean size), and by at most 0.03."], "outcome": "The top is a saddle that was converged on DFT's forces, with a negative curvature along its mode. DFT relaxations from its two sides gave the structures before and after it. Those could stop at 0.05 eV/Å, so either may be a shelf and no true minimum.", "top_above_the_reactants_eV": {"rev-vdW-DF2": 0.56, "r²SCAN+rVV10": 0.64, "optB88-vdW": 0.64}, "top_above_the_free_molecule_eV": {"rev-vdW-DF2": -1.95, "r²SCAN+rVV10": -2.39, "optB88-vdW": -1.93, "signs": "differ, but only by RPBE's"}, "reaction_energy_eV": {"rev-vdW-DF2": -0.96, "r²SCAN+rVV10": -0.93, "optB88-vdW": -0.95, "signs": "agree"}, "rates": {"about": "By transition-state theory, at kT/h over the highest in free energy of the top and the two sides, with no tunnelling, diffusion or count of equivalent paths. Where two fragments meet, a constant is per site, and is to be multiplied by both coverages. The adsorbate's atoms vibrate harmonically on a rigid slab, with imaginary modes and those under 50 cm⁻¹ raised to that, which understates the entropy of what is loosely bound.", "°C": [200, 300, 400], "forward": {"rev-vdW-DF2_zero_point_change_to_the_top_eV": -0.03, "rev-vdW-DF2_prefactor_over_the_top_at_300_°C_per_s": "1.8e+12", "log10_rate_constant_per_s": {"rev-vdW-DF2": [6.5, 7.6, 8.3], "r²SCAN+rVV10": [5.7, 6.9, 7.7], "optB88-vdW": [5.7, 6.8, 7.7], "RPBE": [3.2, 4.8, 6.0], "range": [3.3, 2.8, 2.3], "range_without_RPBE": [0.8, 0.8, 0.6]}}, "backward": {"rev-vdW-DF2_zero_point_change_to_the_top_eV": -0.04, "rev-vdW-DF2_prefactor_over_the_top_at_300_°C_per_s": "2.5e+11", "log10_rate_constant_per_s": {"rev-vdW-DF2": [-4.5, -1.7, 0.2], "r²SCAN+rVV10": [-4.9, -2.1, -0.1], "optB88-vdW": [-5.2, -2.3, -0.3], "RPBE": [-10.5, -6.7, -4.0], "range": [6.0, 5.0, 4.2], "range_without_RPBE": [0.7, 0.6, 0.5]}}, "from_the_gas": {"about": "Of an ideal gas that is trapped at every collision, and then either leaves or takes this step, on 15 sites a nm².", "collisions_per_site_and_s_at_10_Pa": [5300.0, 4800.0, 4400.0], "log10_chance_per_collision": {"rev-vdW-DF2": [0.0, 0.0, 0.0], "r²SCAN+rVV10": [0.0, 0.0, 0.0], "optB88-vdW": [0.0, 0.0, 0.0], "RPBE": [-12.5, -11.8, -11.2], "range": [12.5, 11.8, 11.2], "range_without_RPBE": [0.0, 0.0, 0.0]}}}, "in_rev-vdW-DF2": {"apart": {"SiCl3OC(CH3)(CHC(CH3)(O))*": "C to 1 Ni and 1 Si; O to 1 Si; C to 1 Si (×2); Cl to 1 Ni", "SiCl2OC(CH3)(CHC(CH3)(O))*": "C to 1 Si; O to 1 Si; C to 1 Ni; Si to 1 Si", "Cl*": "Cl to 1 Si"}, "along_the_path": {"before": {"eV_against_the_top_on_the_structures_mesh": -0.57, "parting_Si15–Cl18_Å": 2.08, "bonded": "C to 1 Ni and 1 Si; O to 1 Si; C to 1 Si (×2); Cl to 1 Ni"}, "top": {"eV_against_the_top_on_the_structures_mesh": 0.0, "parting_Si15–Cl18_Å": 2.21, "bonded": "C to 1 Ni and 1 Si; O to 1 Si; C to 1 Si (×2); Si to 1 Ni; Cl to 1 Ni"}, "after": {"eV_against_the_top_on_the_structures_mesh": -1.4, "parting_Si15–Cl18_Å": 4.99, "bonded": "C to 1 Ni and 1 Si; O to 1 Si; C to 1 Si (×2); Si to 2 Ni and 1 Si; Cl to 1 Ni; Cl to 1 Si"}}, "at_the_top": {"bonds_to_the_slab_Å": {"C5–Ni(s)": [2.07], "C5–Si(s)": [2.3], "O6–Si(s)": [1.67], "C7–Si(s)": [1.95], "C9–Si(s)": [1.97], "Si15–Ni(s)": [2.65], "Cl18–Ni(s)": [2.35]}, "own_bonds_Å": {"C1–C5": 1.52, "C5–O6": 1.5, "C5–C7": 1.53, "C7–C9": 1.56, "C9–C10": 1.53, "C9–O14": 1.46, "O14–Si15": 1.64, "Si15–Cl16": 2.08, "Si15–Cl17": 2.14, "Si15–Cl18": 2.21}, "bader_charge_e": -2.44, "bader_charges_e": {"C1": 0.03, "C5": 0.18, "O6": -1.27, "C7": -0.57, "C9": -0.12, "C10": 0.02, "O14": -1.32, "Si15": 2.6, "Cl16": -0.72, "Cl17": -0.71, "Cl18": -0.66}, "work_function_eV": {"clean": 5.02, "with_it": 5.09}, "d_band_centre_of_the_bonded_atoms_when_clean_eV": -1.76, "largest_move_of_a_slab_atom_Å": 0.35, "wavenumbers_cm-1": "84i 51 69 85 96 101 141 162 176 188 205 222 234 236 248 256 289 305 328 366 416 436 460 484 527 542 648 685 733 751 838 924 941 980 990 1009 1050 1074 1098 1132 1253 1335 1344 1359 1413 1415 1418 2773 2846 2896 2956 2989 3016 3065", "structure_Å": "C1 0.00 0.00 2.81; H2 -0.13 -1.08 2.93; H3 -0.40 0.50 3.72; H4 1.07 0.23 2.75; C5 -0.73 0.54 1.60; O6 -0.41 2.00 1.53; C7 -2.25 0.50 1.63; H8 -2.54 1.15 2.49; C9 -3.06 -0.83 1.77; C10 -4.43 -0.49 2.35; H11 -4.97 0.27 1.74; H12 -4.31 -0.07 3.36; H13 -5.09 -1.37 2.41; O14 -2.43 -1.74 2.72; Si15 -2.39 -3.37 2.64; Cl16 -2.44 -3.95 4.64; Cl17 -0.37 -3.98 2.31; Cl18 -4.42 -4.15 2.22; Si(s) 0.33 1.87 0.04; Ni(s) 0.21 -0.37 -0.01; Si(s) -2.97 1.36 0.03; Si(s) -3.11 -1.80 0.06; Ni(s) -3.16 -4.15 0.23"}}, "notes": ["SiCl3OC(CH3)(CHC(CH3)(O))* is taken as it lands from the gas, with no full bond from its Si to the slab. A form with one may be much lower, and may be the one in which it lands on another face.", "Whatever has over nine atoms other than H is in a wider cell than the rest. Each energy is taken against its own cell's clean slab."], "run_times": ["a search for a fragment's poses with the learned potential PET-MAD (138 atoms): 5,270 s on 16 vCPUs (Intel Xeon 6975P-C).", "a search for a step's saddles with the learned potential PET-MAD (138 atoms): 8,631 s on 16 vCPUs (AMD EPYC 9755).", "rev-vdW-DF2 search for a saddle and its ends in our DFT code, with the learned potential PET-MAD choosing the steps (138 atoms): 3,170 s on 16 vCPUs (AMD EPYC 9755).", "rev-vdW-DF2 relaxation of a slab in our DFT code (120 atoms): 128 s on 16 vCPUs (Intel Xeon).", "rev-vdW-DF2 single point on a slab in our DFT code, with a search for lower electronic states, 2 runs (120 atoms): 95 to 746 s each on 16 vCPUs (Intel Xeon).", "r²SCAN+rVV10 single point on a slab in our DFT code, with a search for lower electronic states, 2 runs (120 to 138 atoms): 472 to 701 s each on 16 vCPUs (AMD EPYC 9755, Intel Xeon).", "optB88-vdW single point on a slab in our DFT code, with a search for lower electronic states, 2 runs (120 to 138 atoms): 124 to 257 s each on 16 vCPUs (AMD EPYC, Intel Xeon Platinum 8488C).", "RPBE single point on a slab in our DFT code, with a search for lower electronic states, 2 runs (120 to 138 atoms): 119 to 222 s each on 16 vCPUs (AMD EPYC 9755, Intel Xeon).", "searches for saddles and their ends with a learned potential, and not DFT (138 atoms): 15 s on one shared H100.", "a run of our DFT code that needed more memory (138 atoms): 844 s on 16 vCPUs (Intel Xeon 6975P-C).", "rev-vdW-DF2 single point on a slab in our DFT code, with a search for lower electronic states (138 atoms): 642 s on 32 vCPUs (AMD EPYC 9755).", "rev-vdW-DF2 force constants of an adsorbate by finite differences in our DFT code, 3 runs (138 atoms): 1,541 to 2,589 s each on 16 vCPUs (AMD EPYC 9755, Intel Xeon 6975P-C)."]}